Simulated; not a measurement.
{"formula": "AgAsS2", "space_group": "R-3", "property": "Seebeck coefficient against doping and temperature", "of": {"carriers": "holes"}, "method": {"name": "Boltzmann equation at a constant relaxation time, on HSE06's bands with spin–orbit coupling, as our own script fitted them to its levels and r²SCAN's", "program": "The DFT code and BoltzTraP2 26.3.1", "known_error": "In our only tests with gaps over 1 eV in r²SCAN, on three oxides and TiCoSb, whose gaps reach 2.2 eV, it fell short of all 14 measured coefficients, typically by a third."}, "notes": ["BoltzTraP2 interpolated the bands from 318 k-points that symmetry leaves distinct, and misses further points near the edges by about 2 meV.", "Each mass is that of one parabolic band with as many holes and the same conductivity or Seebeck coefficient.", "The values without an axis are for grains of all orientations side by side.", "While one sign of carrier conducts, the coefficient depends on how the relaxation time changes with energy, and not on its length. The second set of values has scattering in proportion to the density of states, which in doped crystals missed measurements by more, nearly always falling short, and sometimes had the wrong sign.", "Doping only moves the Fermi level in the static crystal's bands, which is crude at 10²¹ per cm³. Phonon drag and polarons are left out, and whether the crystal can be so doped or so heated isn't calculated.", "The remaining notes are on the crystal's structure and ground state.", "r²SCAN puts Cu's and Ag's filled d levels too high, so such a compound's gap is typically 0.6 to 1.1 eV too narrow, and can close."], "caution": "Some of these results are doubtful; see the notes after them.", "structure": {"cell": {"a": 13.924, "c": 9.473}, "sites": [["Ag", "18f", -0.0013, 0.4144, 0.1805], ["As", "18f", 0.0443, 0.8801, 0.7995], ["S", "18f", 0.0244, 0.5839, 0.329], ["S", "18f", 0.0424, 0.8811, 0.3161]], "relaxed_in": "r²SCAN", "starting_structure": "a measured one from the Crystallography Open Database"}, "values": {"net_doping_per_cm3": [1e+18, 1e+19, 1e+20, 1e+21], "seebeck_coefficient_microvolt_per_K": {"300 K": [715, 516, 320, 127], "600 K": [768, 569, 371, 170], "900 K": [793, 594, 396, 195]}, "seebeck_coefficient_with_scattering_by_density_of_states_microvolt_per_K": {"300 K": [682, 484, 293, 126], "600 K": [760, 562, 364, 168], "900 K": [789, 591, 392, 193]}, "seebeck_coefficient_by_axis_microvolt_per_K": {"a": {"300 K": [720, 522, 325, 129], "600 K": [769, 571, 372, 170], "900 K": [793, 594, 396, 194]}, "c": {"300 K": [696, 498, 302, 119], "600 K": [763, 565, 367, 171], "900 K": [793, 594, 396, 197]}}, "conductivity_over_relaxation_time_1e18_per_ohm_m_s": {"300 K": [0.015, 0.15, 1.5, 14], "600 K": [0.014, 0.14, 1.4, 13], "900 K": [0.012, 0.12, 1.2, 12]}, "conductivity_over_relaxation_time_by_axis_1e18_per_ohm_m_s": {"a": {"300 K": [0.017, 0.17, 1.7, 17], "600 K": [0.016, 0.16, 1.6, 16], "900 K": [0.015, 0.15, 1.4, 14]}, "c": {"300 K": [0.011, 0.11, 1.0, 8.9], "600 K": [0.0087, 0.087, 0.86, 8.1], "900 K": [0.0077, 0.077, 0.77, 7.3]}}, "fermi_level_below_the_valence_band_top_eV": {"300 K": [-0.15, -0.09, -0.03, 0.05], "600 K": [-0.35, -0.23, -0.11, 0.03], "900 K": [-0.57, -0.39, -0.21, -0.01]}, "conductivity_mass_in_electron_masses": {"300 K": [1.9, 1.9, 1.9, 2.0], "600 K": [2.1, 2.1, 2.1, 2.2], "900 K": [2.3, 2.3, 2.3, 2.4]}, "seebeck_mass_in_electron_masses": {"300 K": [5.6, 5.6, 5.5, 4.9], "600 K": [4.2, 4.2, 4.1, 3.7], "900 K": [3.4, 3.4, 3.4, 3.1]}, "highest_power_factor_over_relaxation_time_1e10_W_per_m_K2_s": {"300 K": 25, "600 K": 38, "900 K": 44}, "doping_at_that_power_factor_per_cm3": {"300 K": 6e+20, "600 K": 9e+20, "900 K": 1e+21}, "seebeck_coefficient_at_that_power_factor_microvolt_per_K": {"300 K": 169, "600 K": 184, "900 K": 195}, "gap_of_these_bands_eV": 2.32}, "ground_state": {"method": "r²SCAN", "program": "dft", "energy_above_hull_meV_per_atom": 0, "magnetic_order": "none"}, "notes_on_the_results": {"notes": ["The bands are r²SCAN's, corrected by a fit to HSE06's own levels at 34 k-points. Near the edges the fit misses a point that is left out of it by about 7 meV, on average.", "The bands have a gap of 2.32 eV, against a gap of 1.70 eV in r²SCAN with spin–orbit coupling.", "Within 0.3 eV of their top, the valence bands have maxima at a point near k = (0.96, −0.79, 0.19) (2 valleys) and at the zone-boundary point k = (0.5, 0.5, 0) (3 valleys, 0.03 eV lower). Here k is in the reciprocal axes of the conventional cell. Valleys with a barrier of under 15 meV between them count as one.", "The highest power factor is sought among the dopings of 10¹⁷ to 10²¹ per cm³ that give the coefficient the carriers' own sign, and leave the Fermi level within 0.5 eV of the gap. At 900 K it is still rising at one of those limits."]}, "run_times": {"this_property": ["r²SCAN+SOC single point with band energies, 9 runs (24 atoms, 3×3×3 k-mesh): from 21 s (bands at 4 k-points) to 83 s (bands at 53 k-points) on 16 vCPUs, summing to 8.8 min.", "Gaussian-process model of a hybrid's correction to the bands, 3 runs: 2 to 3 s each on 4 vCPUs (AMD EPYC), summing to 8 s.", "HSE06+SOC single point with band energies, 5 runs (24 atoms, 2×2×2 k-mesh, bands at 6 k-points, light settings): 2.5 to 3.0 min each on 32 vCPUs (AMD EPYC), summing to 14 min.", "BoltzTraP2, band interpolation and Boltzmann transport (24 atoms, 19 bands, 318 irreducible k-points): 6 s on 4 vCPUs (AMD EPYC).", "BoltzTraP2, band interpolation and search for valleys (24 atoms, 19 bands, 318 irreducible k-points): 3 s on 4 vCPUs (AMD EPYC).", "Together these used 9.6 vCPU-hours."]}}